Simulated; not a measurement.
{"formula": "Rb2ZrSe3", "space_group": "Cmcm", "property": "spin–orbit splittings at the band edges", "method": {"name": "r²SCAN with spin–orbit coupling", "program": "dft", "known_error": "In our tests on 11 semiconductors with no atom heavier than tellurium, r²SCAN's split-off energies were typically 5% under the measured ones (in Carrier and Wei, arXiv:cond-mat/0403409), while its gaps are usually too narrow, and its spin splittings have had only one test against measurement (Sakano et al., arXiv:1205.3005)."}, "notes": ["The bands, and so the gap, were made self-consistent with spin–orbit coupling, with no atom moved.", "The crystal has an inversion, which with time reversal keeps every level twofold, so no band's spins are split.", "Coordinates of k are in the reciprocal axes of the conventional cell.", "The remaining notes are on the crystal's structure and ground state.", "The gap in r²SCAN+rVV10 is typically 20 to 30% too narrow, by our tests."], "caution": "The crystal's structure or ground state is in some doubt; see the notes after the results.", "structure": {"cell": {"a": 12.544, "b": 9.136, "c": 7.108}, "sites": [["Rb", "8g", 0.1562, 0.1674, 0.25], ["Zr", "4c", 0, 0.5857, 0.25], ["Se", "4c", 0, 0.8562, 0.25], ["Se", "8e", 0.3557, 0, 0]], "relaxed_in": "r²SCAN+rVV10", "starting_structure": "a calculated one from the Alexandria database"}, "values": {"r²SCAN_gap_without_the_coupling_eV": 1.61, "r²SCAN_gap_with_the_coupling_eV": 1.59, "valence_top_at": "zone-boundary point k = (1, 0, 0)", "conduction_bottom_at": "zone-boundary point k = (1, 0, 0)", "valence_spin_splitting_meV": 0, "valence_spin_splitting_coefficient_α_eV_Å": 0, "conduction_spin_splitting_meV": 0, "conduction_spin_splitting_coefficient_α_eV_Å": 0}, "ground_state": {"method": "r²SCAN+rVV10", "program": "dft", "energy_above_hull_meV_per_atom": 0, "magnetic_order": "none"}, "notes_on_the_results": {"notes": ["Without the coupling, neither edge is a threefold level that lies clear of the other bands, so no split-off energy is given.", "The remaining notes are on the crystal's structure and ground state.", "Learned potentials relaxed some other structures of this formula and put them higher, and DFT didn't calculate them, so one may still be lower."]}, "run_times": {"this_property": ["r²SCAN single point, 2 runs (12 atoms): 8 s (24 k-points) and 20 s (90 k-points) on 4 vCPUs (AMD EPYC).", "r²SCAN single point with band energies (12 atoms, 24 k-points, bands at 58 k-points): 13 s on 16 vCPUs (AMD EPYC).", "r²SCAN single point with band energies (12 atoms, 24 k-points, bands at 4 k-points): 9 s on 4 vCPUs (AMD EPYC).", "r²SCAN+SOC single point with band energies (12 atoms, 24 k-points, with a search for the band edges over many further k-points): 9 s on 16 vCPUs (AMD EPYC).", "Together these used 8.3 vCPU-minutes."]}}